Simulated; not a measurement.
{"formula": "TbDyS2Cl2", "space_group": "Pmm2", "property": "effective masses", "method": {"name": "r²SCAN+rVV10 without spin–orbit coupling or phonons, as the bare bands' conductivity masses, averaged over each edge's carriers at 300 K", "program": "Our DFT code and BoltzTraP2 26.3.1", "known_error": "We have no test with 4f electrons in the core, and in our tests against HSE06 with spin–orbit coupling, r²SCAN's mean masses were 8% off for the electrons of 12 semiconductors and 13% off for the holes of nine, which were mostly too light."}, "notes": ["The layers lie in the ab plane.", "A carrier's mass is the harmonic mean over directions.", "The distance to the next band is the least at one k-point, among the states within 0.1 eV of the edge.", "Real 4f levels, which are left out, can lie within the gap, and then take the place of a band edge.", "Values are capped at 50 mₑ. A heavier mass is only rough, and the interpolation's noise can make it far too light.", "Coordinates of k are in the reciprocal axes of the conventional cell.", "The remaining notes are on the crystal's structure and ground state.", "Tb and Dy are calculated as trivalent, with their 4f electrons held in the core, so those moments and levels are left out. Their PAW files are pslibrary's, regenerated with an added f projector that was set by agreement with VASP.", "The gap in r²SCAN+rVV10 is usually too narrow, but the 4f levels that are left out, above all Pr's and Tb's, can really lie inside a wide gap, and make the real one narrower still."], "caution": "The crystal's structure or ground state is in some doubt; see the notes after the results.", "values": {"electron_mass_mₑ": 0.77, "electron_masses_by_direction_mₑ": {"along a": 0.49, "along c": 0.77, "along b": 1.8}, "electron_mass_within_layers_mₑ": 0.77, "electron_density_of_states_mass_mₑ": 0.92, "effective_density_of_conduction_states_at_300_K_per_cm3": 2.2e+19, "conduction_bottom_at": "Γ", "distance_to_the_next_conduction_band_eV": 0.21, "hole_mass_mₑ": 0.51, "hole_masses_by_direction_mₑ": {"along b": 0.2, "along a": 1.3, "along c": "over 50"}, "hole_mass_within_layers_mₑ": 0.34, "hole_density_of_states_mass_mₑ": 1.8, "effective_density_of_valence_states_at_300_K_per_cm3": 6.1e+19, "valence_top_at": "zone-boundary point k = (0, 0, 0.5)", "distance_to_the_next_valence_band_eV": 0.1}, "structure": {"cell": {"a": 4.003, "b": 5.343, "c": 7.423}, "sites": [["Tb", "1a", 0, 0, 0], ["Dy", "1d", 0.5, 0.5, 0.3153], ["S", "1b", 0, 0.5, 0.0632], ["S", "1c", 0.5, 0, 0.2548], ["Cl", "1b", 0, 0.5, 0.5512], ["Cl", "1c", 0.5, 0, 0.762]], "relaxed_in": "r²SCAN+rVV10", "starting_structure": "a calculated one from the Open Quantum Materials Database"}, "ground_state": {"method": "r²SCAN+rVV10", "program": "our DFT code", "energy_above_hull_meV_per_atom": 27, "magnetic_order_without_4f_moments": "none"}, "notes_on_the_results": {"notes": ["The valence band comes within 0.02 eV of its top at Γ too.", "Holes, whose edge lies at the zone-boundary point k = (0, 0, 0.5): 0.20 mₑ along b, 1.27 along a and 430 along c, with a harmonic mean of 0.51. Within the layers the mass runs from 0.20 mₑ along b to 1.27 along a, with a harmonic mean of 0.34. Their band comes within 0.02 eV of that edge at Γ, where the gap counts as direct. Their density-of-states mass, with all bands and valleys, is 1.80 mₑ. At the edge's own wavevector, the next band lies 0.16 eV lower. Among the states within 0.1 eV of the edge, that vertical distance falls to about 0.10 eV.", "The remaining notes are on the crystal's structure and ground state.", "The crystal's relaxation moved far from the starting structure."]}, "run_times": {"this_property": ["Our DFT code, r²SCAN+rVV10 single point with band energies, 2 runs (6 atoms, 72 k-points): 9 s (bands at 1 k-point) and 13 s (bands at 72 k-points) on 4 vCPUs (Intel Xeon).", "Our DFT code, r²SCAN+rVV10 single point with band energies, 5 runs (6 atoms, 72 k-points): from 8 s (bands at 251 k-points) to 16 s (bands at 320 k-points) on 16 vCPUs (Intel Xeon), summing to 60 s.", "BoltzTraP2, band interpolation and Boltzmann transport (6 atoms, 4 bands, 824 irreducible k-points): 23 s on 4 vCPUs (AMD EPYC).", "Together these used 19 vCPU-minutes."]}}